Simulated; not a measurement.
{"material": "amorphous Sb₄₉Ge₁₉Te₃₂", "nominal_atomic_percent": {"Ge": 19.0, "Sb": 49.0, "Te": 32.0}, "how_its_cells_were_made": "A learned potential (a NEP) cooled 6 melts of about 100 atoms (starting temperature 1200 K) at 0.7 to 2.1 K/ps, under 0.3 GPa, and another, PET-MAD, annealed them. VASP, in r²SCAN+rVV10 without spin, then relaxed each glass's atoms and volume at 0 K. The melts were cooled under a load, which was chosen to bring six trial glasses near their measured densities. So fast a quench leaves more disorder than a real glass has, and the composition may really crystallise or unmix.", "cell": "Number 6 of 6. One cell's values scatter about the glass's.", "atoms_in_the_cell": {"Ge": 19, "Sb": 50, "Te": 33}, "structure": {"method": "A learned potential's quench, last relaxed in r²SCAN+rVV10 by our DFT code.", "cubic_cell_side_angstrom": 14.844, "positions_angstrom": {"Ge": [[2.33, 7.71, 7.24], [9.17, 14.04, 8.07], [0.57, 6.01, 6.73], [13.76, 11.9, 12.11], [3.21, 3.71, 13.2], [0.1, 6.3, 4.27], [6.14, 0.06, 14.7], [8.24, 3.26, 9.54], [12.59, 2.98, 2.11], [9.35, 12.92, 3.49], [10.32, 9.28, 7.76], [5.41, 4.08, 1.78], [11.46, 10.94, 9.17], [0.46, 4.43, 8.72], [4.69, 6.39, 1.17], [9.32, 7.6, 9.29], [11.9, 8.53, 6.03], [10.73, 12.03, 5.39], [0.89, 11.41, 0.85]], "Sb": [[3.77, 11.46, 9.65], [5.83, 6.16, 11.9], [14.81, 5.4, 0.32], [0.72, 2.54, 5.09], [3.62, 8.38, 2.82], [2.0, 10.01, 5.94], [13.2, 3.15, 9.84], [5.4, 0.33, 8.11], [7.43, 11.01, 0.06], [6.87, 13.69, 4.4], [8.11, 6.16, 13.86], [0.11, 1.53, 2.42], [7.71, 12.11, 9.22], [13.9, 10.09, 10.07], [1.15, 12.49, 3.31], [14.07, 0.16, 14.22], [0.86, 8.81, 3.6], [13.45, 14.19, 3.61], [13.8, 9.53, 0.98], [11.79, 2.13, 7.56], [7.94, 3.87, 0.99], [9.07, 8.8, 11.67], [4.85, 12.79, 12.02], [6.8, 14.4, 10.64], [3.5, 6.38, 13.54], [2.69, 14.57, 2.22], [12.45, 5.02, 13.46], [3.68, 4.56, 5.68], [7.76, 0.81, 6.42], [11.23, 5.8, 9.79], [3.37, 7.19, 9.68], [14.4, 11.16, 6.83], [5.06, 12.08, 1.52], [12.8, 5.72, 2.45], [12.68, 8.28, 12.08], [9.41, 10.62, 2.14], [5.83, 3.17, 4.28], [6.22, 9.04, 11.56], [4.86, 2.48, 11.39], [8.61, 10.64, 6.3], [1.05, 12.82, 13.44], [7.37, 6.84, 7.57], [0.6, 1.3, 10.38], [1.57, 13.28, 6.5], [9.8, 11.58, 11.14], [0.22, 7.97, 13.76], [8.21, 8.79, 4.08], [12.82, 10.55, 4.52], [9.99, 14.77, 1.61], [11.68, 13.18, 7.63]], "Te": [[10.92, 6.67, 0.36], [5.34, 10.51, 3.83], [3.55, 0.78, 4.64], [9.94, 4.38, 7.6], [3.27, 0.25, 12.3], [12.68, 14.28, 11.81], [0.85, 6.1, 10.69], [8.1, 4.84, 3.77], [5.84, 8.99, 8.72], [5.72, 4.61, 8.16], [12.01, 10.57, 13.73], [6.85, 7.86, 0.94], [3.26, 10.16, 0.32], [12.5, 13.17, 1.05], [9.64, 4.33, 11.65], [10.48, 7.01, 4.48], [13.06, 3.95, 5.67], [5.16, 12.62, 6.97], [2.04, 4.91, 3.16], [3.65, 2.55, 0.65], [7.22, 0.96, 2.27], [11.1, 1.56, 3.77], [14.33, 0.4, 6.53], [7.02, 2.21, 13.26], [2.52, 9.42, 11.26], [11.58, 2.51, 14.53], [9.75, 0.97, 9.94], [8.4, 13.51, 13.95], [0.66, 2.92, 12.83], [1.5, 13.09, 9.4], [13.49, 7.47, 7.83], [2.44, 2.68, 8.69], [4.46, 7.24, 5.59]]}}, "density": {"method": "The volume that VASP's r²SCAN+rVV10 gave after the learned potential's quench.", "known_error": "It was about 4% under the measured density in 32 chalcogenide glasses and films.", "g_per_cm3": 5.93}, "thermal_conductivity": {"method": "Calculated by the harmonic theory of Allen and Feldman, in r²SCAN+rVV10 without spin, by our plane-wave PAW DFT code. That relaxed the cell's atoms again at its volume, to 0.003 eV/Å, and found its force constants by perturbation theory, at 300 eV and Γ. They were interpolated to 4×4×4 wavevectors. The long-ranged forces of the Born charges are left out in this cell, where the filled and empty levels at that k-point, which may be a defect's, lie within 0.5 eV, and the levels there are smeared by 0.05 eV. A mode's diffusivity sums its couplings to the others by the heat flux, and we gave that sum's delta function a Gaussian's standard deviation of 0.29 meV, which is four spacings of the lower half of the modes. The modes have Bose–Einstein statistics, and the structure is frozen at every temperature. Anharmonicity, the long free paths of sound waves, any electrons' heat and a film's interfaces are left out.", "known_error": "It usually reads low, and it failed its check on changes. For about 35 chalcogenide glasses and films at room temperature, it gave a median of about 0.75 of the measured value, and 0.6 to 1.15 for eight in ten. Most bulk selenides read about 0.7, as did Ge₂Sb₂Te₅, the best-measured film, while one laboratory's films and two Te-rich glasses mostly read high. It followed the changes among bulk Ge–Ga–Se glasses, but among like tellurides it did worse than assuming none. Other temperatures are unchecked, and many such glasses soften or crystallise below 600 K.", "at_300_k_w_per_m_k": 0.159, "along_x_y_and_z_at_300_k_w_per_m_k": [0.158, 0.166, 0.152], "by_temperature_w_per_m_k": {"100 K": 0.149, "150 K": 0.155, "200 K": 0.157, "250 K": 0.158, "300 K": 0.159, "400 K": 0.159, "500 K": 0.159, "600 K": 0.16}}, "notes_on_the_results": {"remarks": ["1 of the 6 melts showed Bragg peaks at first, and ended amorphous only when cooled again, faster."]}, "run_times": ["r²SCAN+rVV10 relaxation, perturbation theory and Allen–Feldman sums in our DFT code (102 atoms): 2,843 s on 16 vCPUs (AMD EPYC)."]}